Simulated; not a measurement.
{"series": "Guests put into the same voids of amorphous NbN, in which only the guest changes", "guest": "Pd", "host": "amorphous NbN", "what": "One extra Pd atom, put in turn into each cell's roomiest void and the roomiest that lies 4.5 Å or more from that, and the lowest way that was found out of the place in which it comes to rest. That can be the site of a host atom, which it has pushed away. These are single hops, often uphill or with neighbours moving too, and not a path across the film.", "method": "Plane-wave PAW DFT in our DFT code, in neutral cells at the host's own lattice, with a Gaussian smearing of 0.1 eV and no vibrational terms. r²SCAN relaxed the atoms to about 0.025 eV/Å, and ran climbing-image elastic bands to 0.06, at the one k-point (¼, ¼, ¼) and without the program's default test that a top has only one unstable direction. Its energies are single points with a search for lower electronic states, on a shifted 2×2×2 mesh, with a smooth cutoff centred on 510 eV, and are extrapolated to no smearing. PBEsol and RPBE have the same structures, scaled to the host's volume in that functional, with no relaxation or search of their own, so a very low barrier can come out negative. They start from r²SCAN's state, or for a foreign guest from V to Ni afresh, with a moment on it.", "search": "The learned potential PET-MAD-S 1.6 let the guest fall, up to six times, to any lower state that it found within 2 Å or behind a barrier under 0.3 eV. It then pulled it in up to 16 directions until it rested in a well 2 Å or more away, and relaxed up to six of those paths. r²SCAN ran up to four of the lowest. From r²SCAN's start, another learned potential then made bands to up to 32 points around the guest, and r²SCAN ran up to three of the lowest. Where r²SCAN met a lower start, both searches proposed again from there, for up to six rounds in all. r²SCAN's lowest band from the last start that moves the guest 1.8 Å or more is given, with any that ends in a well preferred. In 1 of the voids a like guest's result pointed to a much lower path or site, so its path, or its whole structure with this guest in its place, was tried too, with more rounds from any lower start. ", "definitions": "The solution energy is the cell's with the guest, less the host's and that of an atom of the guest's element. Where the host relaxed to a lower state once the guest was taken out, that state is the reference (host_settled_by_eV). The barrier is the path's top over its start, and the top over the element is the sum of those two. Any settling of the glass along the path counts in its top and end. An element's reference is its crystal, relaxed in each functional: face-centred cubic Pd (μB an atom: 0.4 in r²SCAN, 0.2 in PBEsol, 0.4 in RPBE, though the real metal is no magnet). A rate is (kT/h) exp(−barrier/kT), with that prefactor assumed, for a guest that is already at the start. It ignores the hop back, and so is no rate of diffusion. Neighbours lie within 0.45 Å of the sum of the two covalent radii. Charges and volumes are Bader's, and are null where the program warned of unstable basins at or beside the guest, and for Be, whose charges proved erratic. Moments are Hirshfeld's, and in a host that is otherwise no magnet a small one on the cell alone may be an artefact. atoms_near lists those within 3.6 Å of the guest, by their x, y and z from it in Å. band is at the one k-point, and gives each image's distance of the guest from its start in Å, and its energy in eV. Of the other bands, an unfinished one was usually stopped as too high, so its top is no saddle, and one to no well ends under 0.05 eV below its top. band's_warnings are the program's own codes. estimated_change_at_a_relaxed_volume_eV comes from the pressures and the bulk modulus, and isn't included in any value.", "lab_check": "This missed its check. It rests on three loose measurements of Cu's activation energy, with a mark of 25% on average. The last probably includes the energy of solution, and our mean top over the element is 58% under it. We found no value that we could use for amorphous Ta–N, Ta–Si–N, Ti–Si–N, W–N or a carbide. In 32 scored cases in metallic glasses the same barrier was on average 53% off, and too low in all. So these single hops' barriers and rates shouldn't be taken for those of long-range diffusion. No solution energy was checked.", "known_errors": "Sites differ, so in nitrides and carbides a case's mean solution energy has a standard error of about 0.24 eV (34% of its typical size), and its mean barrier one of 0.23 eV (18%). In other hosts those are 0.16 eV (26%) and 0.18 eV (16%). A missed path leaves a barrier too high, and a missed site leaves a solution energy too high and usually its barrier too low. A settling of the glass that no run exposed counts as binding, and leaves a solution energy too low. The later rounds of the search lowered the first round's top by over 0.1 eV in 161 of 791 voids. In 5% of hops the motion across the top is chiefly the host's, so the barrier of the guest's own step may differ. In 15 cases, a search twice as hard from another seed moved 90 solution energies by a mean of 0.24 eV (31% of their mean size): 22 down and 14 up by over 0.1 eV, and at worst by 2.0. It moved 88 barriers by a mean of 0.29 eV (22% of their mean size): 22 down and 24 up by over 0.1 eV, and at worst by 2.5. It moved those 15 cases' mean barriers by a mean of 0.16 eV (12% of their mean size). Going from the one k-point to the mesh moved 1309 barriers of voids and vacancies by a mean of 0.05 eV (5% of their mean size), and a 3×3×3 mesh then moved 16 voids' barriers by a mean of 0.02 eV (1% of their mean size). VASP's r²SCAN, on the same structures, differed from 23 barriers by a mean of 0.005 eV (0.5% of their mean size). The test of a top's order left 13 voids' barriers unchanged, 12 of them in metallic glasses. Three more, in trial cells of nitrides, gave no comparison, as the repeat found a lower start. No larger cell was tried.", "the_host": {"cells": "3 periodic cells with no surface, chosen from four or five for a low energy and no strong Bragg peak, though so small a cell can be partly ordered or demixed. Learned potentials quenched them from the melt (NEP89, under 1 GPa, at about 100 K/ps; PET-MAD-S 1.6 at about 200 K/ps), with springs to keep hot anions from pairing. The learned PET-MAD-S 1.6 annealed each briefly and kept whichever of 500 or more local disturbances, swaps of unlike atoms among them, lowered it, and r²SCAN relaxed it to about zero stress. Such a glass can still settle further, and a deposited film can be more porous, less pure or crystalline.", "atoms_in_a_cell": {"N": 56, "Nb": 56}, "in_r²SCAN_without_spin": {"density_g_cm3": 7.47, "one_cell's_rough_bulk_modulus_GPa": 240, "states_at_the_Fermi_level_per_eV_and_atom": 0.36, "mean_Bader_charges_e": {"N": -1.64, "Nb": 1.64}}}, "over_the_voids": {"solution_energy_eV": {"count": 6, "mean": {"r²SCAN": 0.53, "PBEsol": 0.35, "RPBE": 0.7}, "r²SCAN's_range": [-0.34], "r²SCAN's_standard_error": 0.25, "methods'_agreement_beyond_0.05_eV": {"on_each_member's_sign": {"agree": 5, "disagree": 1}, "on_each_pair's_order": {"agree": 13, "disagree": 1, "too_close_to_tell": 1}}}, "barrier_eV": {"count": 6, "mean": {"r²SCAN": 2.23, "PBEsol": 2.33, "RPBE": 1.96}, "r²SCAN's_range": [1.45, 2.77], "r²SCAN's_standard_error": 0.2, "methods'_agreement_beyond_0.05_eV": {"on_each_member's_sign": {"agree": 6, "disagree": 0}, "on_each_pair's_order": {"agree": 13, "disagree": 0, "too_close_to_tell": 2}}}, "top_over_the_element_eV": {"count": 6, "mean": {"r²SCAN": 2.76, "PBEsol": 2.68, "RPBE": 2.66}, "r²SCAN's_range": [2.33], "r²SCAN's_standard_error": 0.19, "methods'_agreement_beyond_0.05_eV": {"on_each_member's_sign": {"agree": 6, "disagree": 0}, "on_each_pair's_order": {"agree": 13, "disagree": 1, "too_close_to_tell": 1}}}}, "voids": [{"cell": 1, "barrier_eV": {"PBEsol": 2.4, "RPBE": 2.0}, "end_over_start_eV": {"PBEsol": 2.32, "RPBE": 1.87}, "log10_of_the_hop's_rate_per_s": {"100 °C": {"r²SCAN": -18.2, "PBEsol": -19.6, "RPBE": -14.2, "spread": 5.4}, "400 °C": {"r²SCAN": -4.1, "PBEsol": -4.9, "RPBE": -1.8, "spread": 3.1}}, "in_r²SCAN": {"start's_distance_from_the_void_Å": 1.1, "at_the_start": {"neighbours": {"N": {"count": 2, "shortest_Å": 2.06, "mean_Å": 2.06}, "Nb": {"count": 8, "shortest_Å": 2.68, "mean_Å": 2.93}}, "charge_e": -0.3, "volume_Å³": 17.3, "moment_μB": 0.0}, "host_atoms_displaced_over_1_Å_at_the_start": {"N": 2, "Nb": 1}, "rise_in_the_cell's_pressure_on_insertion_GPa": 0.57, "estimated_change_at_a_relaxed_volume_eV": {"solution_energy": -0.01, "barrier": -0.13}, "at_the_top": {"neighbours": {"N": {"count": 3, "shortest_Å": 2.06, "mean_Å": 2.25}, "Nb": {"count": 6, "shortest_Å": 2.52, "mean_Å": 2.62}}, "charge_e": -0.58, "volume_Å³": 17.2, "moment_μB": 0.0, "atoms_near": "N -1.85 -0.88 -0.18; N -0.79 1.94 -0.83; N 0.15 -0.36 2.40; Nb 0.72 -2.25 -0.86; Nb 1.42 2.04 -0.40; Nb 1.97 -0.83 1.36; Nb -1.63 0.28 -2.01; Nb -1.06 1.75 1.63; Nb -1.59 -1.90 1.60; N -0.98 -1.63 -2.65; N 3.04 0.96 0.76; N 2.75 -1.80 -0.48; N 0.79 2.82 1.59; N -0.66 -3.36 0.13; N -2.69 -0.05 2.29"}, "moving_most_across_the_top": "N, 3.3 Å from the guest", "at_the_end": {"neighbours": {"N": {"count": 3, "shortest_Å": 2.05, "mean_Å": 2.24}, "Nb": {"count": 6, "shortest_Å": 2.51, "mean_Å": 2.62}}, "charge_e": -0.55, "volume_Å³": 16.9, "moment_μB": 0.0}, "jump_Å": 3.15, "neighbours_left_behind": 7, "other_atoms_that_moved_over_1_Å": [], "band": [[0.0, 0.0], [0.7, 0.46], [1.3, 1.34], [2.2, 1.71], [2.6, 1.95], [3.1, 2.19], [3.1, 2.07]], "other_bands'_tops_eV": ["2.21", "2.28", "4.94 (unfinished)"], "moved_with_spin": false, "rise_in_the_cell's_pressure_from_start_to_top_GPa": 2.16}}, {"cell": 1, "solution_energy_eV": {"r²SCAN": 1.02, "PBEsol": 0.76, "RPBE": 1.0}, "barrier_eV": {"r²SCAN": 1.92, "PBEsol": 2.04, "RPBE": 1.89}, "top_over_the_element_eV": {"r²SCAN": 2.93, "PBEsol": 2.8, "RPBE": 2.89}, "end_over_start_eV": {"r²SCAN": 1.59, "PBEsol": 1.64, "RPBE": 1.48}, "log10_of_the_hop's_rate_per_s": {"100 °C": {"r²SCAN": -13.0, "PBEsol": -14.7, "RPBE": -12.6, "spread": 2.1}, "400 °C": {"r²SCAN": -1.2, "PBEsol": -2.1, "RPBE": -1.0, "spread": 1.1}}, "in_r²SCAN": {"start's_distance_from_the_void_Å": 0.6, "at_the_start": {"neighbours": {"N": {"count": 2, "shortest_Å": 2.23, "mean_Å": 2.27}, "Nb": {"count": 8, "shortest_Å": 2.62, "mean_Å": 2.84}}, "charge_e": -0.75, "volume_Å³": 18.1, "moment_μB": 0.0, "atoms_near": "N -1.21 0.23 -1.86; N 1.47 -1.77 0.16; Nb 1.65 -0.33 2.00; Nb -1.53 -0.59 2.07; Nb -1.83 1.89 -0.68; Nb 1.40 2.46 0.33; Nb 0.53 1.39 -2.43; Nb -0.53 -2.83 0.25; Nb 2.79 -0.02 -0.84; N 1.51 -0.53 -2.50; N -2.38 -1.75 0.46; N -0.12 2.87 -1.02; Nb -2.17 -1.57 -1.77; N -0.25 -2.52 -2.05; N 2.99 1.13 1.01; N -0.32 -2.46 2.29; N 0.11 -0.11 3.52"}, "host_atoms_displaced_over_1_Å_at_the_start": {"N": 1}, "rise_in_the_cell's_pressure_on_insertion_GPa": 2.39, "estimated_change_at_a_relaxed_volume_eV": {"solution_energy": -0.11, "barrier": -0.11}, "at_the_top": {"neighbours": {"N": {"count": 2, "shortest_Å": 2.08, "mean_Å": 2.23}, "Nb": {"count": 8, "shortest_Å": 2.52, "mean_Å": 2.91}}, "charge_e": -0.67, "volume_Å³": 19.3, "moment_μB": 0.0}, "moving_most_across_the_top": "the guest", "at_the_end": {"neighbours": {"N": {"count": 2, "shortest_Å": 2.06, "mean_Å": 2.1}, "Nb": {"count": 7, "shortest_Å": 2.53, "mean_Å": 2.77}}, "charge_e": -0.53, "volume_Å³": 18.0, "moment_μB": 0.0}, "jump_Å": 3.23, "neighbours_left_behind": 7, "other_atoms_that_moved_over_1_Å": ["Nb 1.7"], "band": [[0.0, 0.0], [0.0, 0.56], [0.1, 0.5], [0.1, 0.51], [0.2, 0.64], [1.1, 1.65], [1.9, 1.85], [2.0, 2.02], [2.0, 1.96], [2.4, 2.05], [3.2, 1.72]], "other_bands'_tops_eV": ["2.05", "2.31", "2.63 (unfinished)", "4.26 (unfinished)"], "moved_with_spin": false, "rise_in_the_cell's_pressure_from_start_to_top_GPa": 1.06}}, {"cell": 2, "solution_energy_eV": {"r²SCAN": 0.88, "PBEsol": 0.81, "RPBE": 1.07}, "barrier_eV": {"r²SCAN": 1.45, "PBEsol": 1.32, "RPBE": 1.11}, "top_over_the_element_eV": {"r²SCAN": 2.33, "PBEsol": 2.13}, "end_over_start_eV": {"r²SCAN": 1.33, "PBEsol": 1.24, "RPBE": 1.06}, "log10_of_the_hop's_rate_per_s": {"100 °C": {"r²SCAN": -6.7, "PBEsol": -4.9, "RPBE": -2.2, "spread": 4.5}, "400 °C": {"r²SCAN": 2.3, "PBEsol": 3.3, "RPBE": 4.8, "spread": 2.5}}, "in_r²SCAN": {"start's_distance_from_the_void_Å": 1.2, "at_the_start": {"neighbours": {"N": {"count": 3, "shortest_Å": 2.1, "mean_Å": 2.19}, "Nb": {"count": 6, "shortest_Å": 2.67, "mean_Å": 2.97}}, "charge_e": 0.12, "volume_Å³": 17.0, "moment_μB": 0.0, "atoms_near": "N -1.25 -1.59 -0.55; N 1.88 0.53 0.99; N -1.80 1.36 0.33; Nb 1.04 -0.81 2.33; Nb 0.32 -2.06 -1.79; N 1.82 -0.56 -2.14; Nb 2.70 -0.91 -0.29; N -0.44 0.43 2.87; Nb -2.84 -0.44 0.64; N -1.09 0.91 -2.76; Nb -0.74 3.10 0.24; N 1.98 -2.23 1.22; N 1.10 3.09 -0.36; Nb -1.44 -2.78 1.21; Nb -2.66 1.55 -1.69; Nb -1.98 1.65 2.49"}, "host_atoms_displaced_over_1_Å_at_the_start": {"Nb": 1}, "rise_in_the_cell's_pressure_on_insertion_GPa": 2.03, "estimated_change_at_a_relaxed_volume_eV": {"solution_energy": -0.07, "barrier": -0.12}, "at_the_top": {"neighbours": {"N": {"count": 3, "shortest_Å": 2.05, "mean_Å": 2.22}, "Nb": {"count": 8, "shortest_Å": 2.51, "mean_Å": 2.83}}, "charge_e": -0.39, "volume_Å³": 16.6, "moment_μB": 0.0}, "moving_most_across_the_top": "Nb, 2.9 Å from the guest", "at_the_end": {"neighbours": {"N": {"count": 2, "shortest_Å": 2.03, "mean_Å": 2.14}, "Nb": {"count": 8, "shortest_Å": 2.51, "mean_Å": 2.8}}, "charge_e": -0.5, "volume_Å³": 16.6, "moment_μB": 0.0}, "jump_Å": 3.29, "neighbours_left_behind": 7, "other_atoms_that_moved_over_1_Å": [], "band": [[0.0, 0.0], [0.0, 0.03], [0.2, 0.1], [0.4, 0.2], [1.1, 0.18], [1.5, 0.46], [2.3, 1.07], [2.9, 1.38], [3.1, 1.52], [3.2, 1.33], [3.3, 1.32]], "other_bands'_tops_eV": ["1.59", "2.21", "2.21 (unfinished)", "2.52 (unfinished)"], "proposed_paths_that_gave_no_band": 1, "moved_with_spin": false, "rise_in_the_cell's_pressure_from_start_to_top_GPa": 1.33}}, {"cell": 2, "took_the_site_of_a_host_atom": "Nb", "doubts": ["Some of these results are doubtful; see the notes after them."], "solution_energy_eV": {"r²SCAN": -0.34, "PBEsol": -0.5, "RPBE": -0.17}, "barrier_eV": {"r²SCAN": 2.7, "PBEsol": 2.81, "RPBE": 2.36}, "top_over_the_element_eV": {"r²SCAN": 2.36, "PBEsol": 2.32}, "end_over_start_eV": {"r²SCAN": 2.53, "PBEsol": 2.72, "RPBE": 2.2}, "log10_of_the_hop's_rate_per_s": {"100 °C": {"r²SCAN": -23.6, "PBEsol": -25.1, "RPBE": -19.0, "spread": 6.1}, "400 °C": {"r²SCAN": -7.1, "PBEsol": -7.9, "RPBE": -4.5, "spread": 3.4}}, "host_settled_by_eV": {"r²SCAN": 1.23}, "in_r²SCAN": {"start's_distance_from_the_void_Å": 2.0, "at_the_start": {"neighbours": {"N": {"count": 2, "shortest_Å": 2.21, "mean_Å": 2.3}, "Nb": {"count": 7, "shortest_Å": 2.74, "mean_Å": 2.98}}, "charge_e": -0.33, "volume_Å³": 19.3, "moment_μB": 0.0, "atoms_near": "N -1.83 -1.05 -0.65; N 1.13 2.12 -0.04; Nb -1.11 -2.36 0.83; Nb 2.38 0.82 -1.19; N -2.06 0.85 1.91; N 1.62 -0.81 -2.34; Nb 1.78 -1.28 2.01; Nb -0.04 2.51 -1.70; Nb -2.99 0.70 0.07; N 0.93 -2.83 0.81; Nb 2.06 1.52 1.73; Nb 2.21 -2.08 -0.83; N -1.78 2.63 -0.50; N -0.76 -1.62 2.73; N 1.05 0.37 3.22; Nb -2.42 0.02 -2.51"}, "host_atoms_displaced_over_1_Å_at_the_start": {"N": 1, "Nb": 1}, "rise_in_the_cell's_pressure_on_insertion_GPa": 0.53, "estimated_change_at_a_relaxed_volume_eV": {"solution_energy": 0.04, "barrier": 0.02}, "at_the_top": {"neighbours": {"N": {"count": 2, "shortest_Å": 2.08, "mean_Å": 2.25}, "Nb": {"count": 7, "shortest_Å": 2.43, "mean_Å": 2.83}}, "charge_e": -0.45, "volume_Å³": 18.3, "moment_μB": 0.0, "atoms_near": "N 0.48 1.99 -0.37; N -0.01 -0.98 2.20; Nb -0.85 -2.15 0.75; N -2.32 0.42 1.24; Nb 2.09 0.85 -1.47; Nb -0.25 -1.69 -2.14; Nb -1.30 2.24 0.93; Nb -0.83 1.70 -2.02; Nb 2.00 2.00 1.06; N 0.38 -3.06 -0.48; N 0.08 1.89 2.53; N -2.25 -1.70 -1.49; N 0.98 -0.22 -3.05; N 3.20 0.36 0.22; Nb -3.34 0.14 -0.67; Nb 1.29 0.18 3.28; Nb -1.58 0.19 3.21"}, "moving_most_across_the_top": "Nb, 2.8 Å from the guest", "at_the_end": {"neighbours": {"N": {"count": 2, "shortest_Å": 2.07, "mean_Å": 2.21}, "Nb": {"count": 7, "shortest_Å": 2.47, "mean_Å": 2.8}}, "charge_e": -0.57, "volume_Å³": 18.5, "moment_μB": 0.0}, "jump_Å": 3.26, "neighbours_left_behind": 7, "other_atoms_that_moved_over_1_Å": ["N 1.1", "Nb 1.1"], "band": [[0.0, 0.0], [0.2, 0.16], [0.2, 0.19], [0.4, 0.24], [1.0, 1.13], [1.6, 2.07], [2.1, 2.46], [2.5, 2.55], [2.8, 2.76], [3.1, 2.61], [3.3, 2.58]], "other_bands'_tops_eV": ["3.12", "5.40", "3.52 (unfinished)", "6.89 (unfinished)"], "moved_with_spin": false, "rise_in_the_cell's_pressure_from_start_to_top_GPa": 3.37}, "notes_on_the_results": {"doubts": ["The host settled by 1.2 eV around this guest, so its cell is no longer quite the one that other guests met."]}}, {"cell": 3, "took_the_site_of_a_host_atom": "N", "solution_energy_eV": {"r²SCAN": 0.37, "PBEsol": 0.28, "RPBE": 0.53}, "barrier_eV": {"r²SCAN": 2.22, "PBEsol": 2.42, "RPBE": 1.89}, "top_over_the_element_eV": {"r²SCAN": 2.59, "PBEsol": 2.71, "RPBE": 2.42}, "end_over_start_eV": {"r²SCAN": 1.13, "PBEsol": 1.19, "RPBE": 0.84}, "log10_of_the_hop's_rate_per_s": {"100 °C": {"r²SCAN": -17.1, "PBEsol": -19.8, "RPBE": -12.6, "spread": 7.2}, "400 °C": {"r²SCAN": -3.5, "PBEsol": -5.0, "RPBE": -1.0, "spread": 4.0}}, "in_r²SCAN": {"start's_distance_from_the_void_Å": 1.9, "at_the_start": {"neighbours": {"N": {"count": 2, "shortest_Å": 2.23, "mean_Å": 2.31}, "Nb": {"count": 7, "shortest_Å": 2.65, "mean_Å": 2.94}}, "charge_e": -0.43, "volume_Å³": 19.6, "moment_μB": 0.0}, "host_atoms_displaced_over_1_Å_at_the_start": {"N": 2, "Nb": 2}, "rise_in_the_cell's_pressure_on_insertion_GPa": 1.18, "estimated_change_at_a_relaxed_volume_eV": {"solution_energy": -0.03, "barrier": -0.35}, "at_the_top": {"neighbours": {"Nb": {"count": 6, "shortest_Å": 2.44, "mean_Å": 2.69}}, "charge_e": -0.81, "volume_Å³": 20.8, "moment_μB": 0.0}, "moving_most_across_the_top": "the guest", "at_the_end": {"neighbours": {"Nb": {"count": 8, "shortest_Å": 2.57, "mean_Å": 2.81}}, "charge_e": -0.98, "volume_Å³": 19.4, "moment_μB": 0.0}, "jump_Å": 4.19, "neighbours_left_behind": 8, "other_atoms_that_moved_over_1_Å": ["N 1.6", "Nb 1.4"], "band": [[0.0, 0.0], [0.3, 0.29], [0.3, 0.11], [0.8, 0.28], [0.9, 0.05], [1.0, 0.38], [1.7, 1.35], [2.8, 2.3], [3.8, 1.69], [4.2, 1.21], [4.2, 1.11]], "other_bands'_tops_eV": ["2.72", "3.11 (unfinished)", "3.27 (unfinished)"], "moved_with_spin": false, "rise_in_the_cell's_pressure_from_start_to_top_GPa": 3.36}}, {"cell": 3, "took_the_site_of_a_host_atom": "Nb", "doubts": ["Some of these results are doubtful; see the notes after them."], "solution_energy_eV": {"r²SCAN": 0.01, "PBEsol": -0.12, "RPBE": 0.29}, "barrier_eV": {"r²SCAN": 2.77, "PBEsol": 2.99, "RPBE": 2.51}, "top_over_the_element_eV": {"r²SCAN": 2.77, "PBEsol": 2.86, "RPBE": 2.8}, "end_over_start_eV": {"r²SCAN": 1.66, "PBEsol": 1.68, "RPBE": 1.52}, "log10_of_the_hop's_rate_per_s": {"100 °C": {"r²SCAN": -24.5, "PBEsol": -27.4, "RPBE": -21.0, "spread": 6.4}, "400 °C": {"r²SCAN": -7.6, "PBEsol": -9.2, "RPBE": -5.7, "spread": 3.5}}, "host_settled_by_eV": {"r²SCAN": 1.09}, "in_r²SCAN": {"start's_distance_from_the_void_Å": 2.2, "at_the_start": {"neighbours": {"N": {"count": 2, "shortest_Å": 2.21, "mean_Å": 2.29}, "Nb": {"count": 6, "shortest_Å": 2.56, "mean_Å": 2.79}}, "charge_e": -0.56, "volume_Å³": 18.7, "moment_μB": 0.0}, "host_atoms_displaced_over_1_Å_at_the_start": {"N": 3, "Nb": 2}, "rise_in_the_cell's_pressure_on_insertion_GPa": 0.68, "estimated_change_at_a_relaxed_volume_eV": {"solution_energy": -0.05, "barrier": -0.29}, "at_the_top": {"neighbours": {"Nb": {"count": 7, "shortest_Å": 2.33, "mean_Å": 2.78}}, "charge_e": -0.81, "volume_Å³": 20.8, "moment_μB": 0.0, "atoms_near": "Nb 2.29 0.38 0.18; Nb -1.13 -0.70 -1.96; Nb -2.22 0.42 1.16; N -0.95 -0.96 2.18; N -2.49 0.75 -0.89; N -0.98 1.90 1.88; Nb 0.34 0.64 2.82; Nb 0.98 -2.01 1.88; Nb -1.83 -2.32 0.88; N 2.26 1.39 -1.69; N 2.72 -1.24 -1.29; Nb 1.68 -0.28 -2.80; N 1.87 1.81 2.06; N 0.37 -1.98 -2.68; N -2.23 -2.41 -1.18; N -0.21 -3.44 0.77"}, "moving_most_across_the_top": "the guest", "at_the_end": {"neighbours": {"N": {"count": 3, "shortest_Å": 2.28, "mean_Å": 2.36}, "Nb": {"count": 9, "shortest_Å": 2.54, "mean_Å": 2.81}}, "charge_e": -0.65, "volume_Å³": 16.9, "moment_μB": 0.0}, "jump_Å": 3.68, "neighbours_left_behind": 6, "other_atoms_that_moved_over_1_Å": ["N 2.1"], "band": [[0.0, 0.0], [0.1, 0.13], [0.2, 0.94], [0.2, 0.92], [0.2, 0.45], [0.4, 0.85], [1.2, 2.16], [2.0, 3.0], [2.5, 2.88], [3.1, 2.45], [3.7, 1.81]], "other_bands'_tops_eV": ["3.10", "4.73 (unfinished)"], "proposed_paths_that_gave_no_band": 2, "moved_with_spin": false, "rise_in_the_cell's_pressure_from_start_to_top_GPa": 2.37}, "notes_on_the_results": {"doubts": ["The host settled by 1.1 eV around this guest, so its cell is no longer quite the one that other guests met."]}}], "run_times": ["a search for paths on the learned potential PET-MAD-S 1.6 (113 atoms): 3,552 s on 16 vCPUs (Intel Xeon).", "r²SCAN relaxations and elastic bands in our DFT code, for a guest in a void, 15 runs (113 atoms): 15 to 93 s each on one H100.", "searches for saddles and their ends with a learned potential, and not DFT, 7 runs (113 atoms): 26 to 77 s each on one shared H100.", "searches for lower electronic states, and single points in r²SCAN, PBEsol and RPBE, in our DFT code, 8 runs (112 to 113 atoms): 28 to 89 s each on one H100.", "a search for paths on the learned potential PET-MAD-S 1.6 (113 atoms): 1,834 s on 4 vCPUs (AMD EPYC).", "r²SCAN relaxation of an element's crystal in our DFT code (1 atoms): 9 s on 8 vCPUs (AMD EPYC).", "PBEsol relaxation of an element's crystal in our DFT code (1 atoms): 9 s on 8 vCPUs (AMD EPYC).", "RPBE relaxation of an element's crystal in our DFT code (1 atoms): 8 s on 8 vCPUs (AMD EPYC).", "searches for lower electronic states, and single points in r²SCAN, PBEsol and RPBE, in our DFT code, 3 runs (112 atoms): 28 to 33 s each on one H200."]}